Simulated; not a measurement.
{"formula": "Y3Au3Bi4", "space_group": "I-43d", "property": "refractive index and optical absorption", "method": {"name": "r²SCAN+rVV10 by independent particles, moved to HSE06's gap, without excitons, local fields, phonons or spin–orbit coupling", "program": "dft", "known_error": "In our tests on 54 crystals with direct gaps over 1.2 eV, it missed the refractive index measured below the gap by 3% on average, while Abbe numbers were about a quarter too high, and absorption near the edge was often only half the measured."}, "notes": ["If p, d or f levels of Au and Bi form a band edge, spin–orbit coupling mixes them, which can brighten a weak or forbidden transition, though not one that parity forbids.", "The onsets share the error of HSE06's gap. In our tests on 56 compounds of Tl, Pb or Bi, HSE06 without spin–orbit coupling missed the measured gap by 0.5 eV on average, and was usually too wide.", "Coordinates of k are in the reciprocal axes of the conventional cell.", "The remaining notes are on the crystal's structure and ground state.", "Without spin–orbit coupling, the gap in r²SCAN+rVV10 of a compound of Pb, Bi or Po can be far wider than the real one, as it is in PbTe and Bi₂Te₃.", "With spin–orbit coupling a gap in r²SCAN+rVV10 is usually too narrow, so it needn't be nearer the real one than the gap without."], "caution": "Some of these results are doubtful; see the notes after them.", "structure": {"cell": {"a": 10.061}, "sites": [["Y", "12a", 0.375, 0, 0.25], ["Au", "12b", 0.875, 0, 0.25], ["Bi", "16c", 0.0904, 0.0904, 0.0904]], "relaxed_in": "r²SCAN+rVV10", "starting_structure": "a calculated one from the Alexandria database"}, "values": {"refractive_index_at_long_wavelengths": 5.22, "electronic_permittivity": 27.2, "refractive_index_at_589_nm": 4.6, "abbe_number": null, "onset_of_direct_absorption_at_1_per_μm_eV": 1.06, "onset_above_band_gap_eV": 0.31, "onset_of_direct_absorption_at_10_per_μm_eV": 1.18, "direct_absorption_at_589_nm_per_μm": 66, "efficiency_of_an_ideal_solar_cell_0.5_μm_thick_by_direct_absorption_percent": 20.4}, "ground_state": {"method": "r²SCAN+rVV10", "program": "dft", "energy_above_hull_meV_per_atom": 0, "magnetic_order": "none"}, "notes_on_the_results": {"notes": ["Every transition is moved up by 0.19 eV, which makes the least direct gap 0.91 eV, as in HSE06. The band gap in HSE06 is 0.75 eV, and without phonons nothing is absorbed between the two.", "The transition across r²SCAN+rVV10's least direct gap, at a point near k = (0.56, 0, 0), is weak: its Kane energy 2|p|²/m is 0.31 eV, as a mean over polarisations. That is summed over the 2 transitions within about 0.03 eV of the lowest. The first transition at that point whose mean Kane energy is 1 eV or more lies 0.43 eV higher.", "Up to 8 eV, the mean ε₂, smoothed by 0.1 eV, has a peak of 42 at 1.8 eV.", "Light of 589 nm lies above the direct gap, so the index there is the real part of a complex one, which we haven't tested and which can change fast with the wavelength. The index doesn't rise from 656 nm to 486, where it is 5.27 and 4.02, so it has no Abbe number.", "Sunlight (AM1.5G) offers 58.0 mA/cm² above the band gap of 0.75 eV, of which a film 500 nm thick on a mirror, with no reflection at its front, absorbs 48.0 by direct transitions. With only the radiative loss of a perfect absorber with that gap, a film's efficiency would be 20.4%.", "Spin–orbit coupling, which is left out, narrows the least direct gap by 0.23 eV, and may move the onsets by as much. A solar cell's efficiency could be far from this one.", "The remaining notes are on the crystal's structure and ground state.", "The ground state's band edges weren't searched for again with spin–orbit coupling, so its gap with that may be too wide."]}, "run_times": {"this_property": ["HSE06 single point with band energies (20 atoms, 3×3×3 k-mesh, bands at 5 k-points): 64 s on 16 vCPUs (AMD EPYC).", "r²SCAN+rVV10 single point with independent-particle optics (20 atoms, 4×4×4 k-mesh, 273 bands, k·p interpolation between the k-points): 3.5 min on 4 vCPUs (AMD EPYC).", "r²SCAN+rVV10 single point with independent-particle optics (20 atoms, 4×4×4 k-mesh, 1 k-point for the optics, 60 empty bands): 91 s on 4 vCPUs (AMD EPYC).", "Together these used 37 vCPU-minutes."]}}